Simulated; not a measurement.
{"material": "amorphous SiO₂/largely crystalline HfO₂ with an oxide layer of 75% Ta and 25% Mg", "family": "dipole layers between amorphous silica and largely crystalline hafnia", "design": {"dopant": "Mg", "codopant": "Ta", "share": 75}, "added_cations_1e14_per_cm2": {"Mg": 1.81, "Ta": 5.44}, "method": "Learned potentials made this structure. NEP89 quenched the two films, and PET-MAD relaxed them, and then, with every mass set to 25 u, melted the middle of the stack at 5000 K, held it at 3200 K for 4.5 ps, cooled it to 1400 K in 9 ps and then to 100 K, and relaxed it. r²SCAN at 500 eV (PAW, Γ point, dipole correction) then relaxed it for up to 12 steps, towards 0.12 eV/Å. Atoms tagged 0 stayed where the potentials put them, and those tagged 2 moved as one body. The undoped stacks' and crystalline oxides' values were calculated beforehand in the DFT code, with the same PAW files. A threshold shift is the vacuum step of a blank, which is the same stack with a layer of HfO₂, less this stack's.", "check_against_measurements": "This method missed its check: for six elements, differences between mean shifts were 0.32 V off, where 0.25 was allowed and predicting no change gives 0.44. That supports a large change's direction, and not its size. The other quantities are unchecked.", "limits": "There is no silicon channel, gate metal or fixed charge, and the layer was put at the interface by hand. The potentials have no explicit long-range electrostatics. PET-MAD's energies favour large dipoles more than r²SCAN's do, so it probably exaggerates differences between layers. The slab's free faces can set its gap. The melt's height is fixed by an assumed volume for each oxide, which the added thickness mostly repeats.", "note": "This is one small glass. Its step scatters from glass to glass by 0.6 to 1.2 V, depending on the layer, so only the mean of many is a prediction. A state's shares are as the DFT code divides it among the atoms, and another division would give other shares.", "zero_of_the_shifts": "The blank only adds HfO₂ to HfO₂, which should shift nothing, yet its vacuum step lies 0.26 ± 0.05 V from that of the stack with no layer, for an unknown cause. So the zero of these shifts is unsure by about that much, and those from the blank were mostly more negative than the measured ones. This layer's mean shift is negative from the blank and positive from the stack with no layer, so the calculation doesn't show which way it moves a threshold.", "threshold_shift_of_all_cells_V": {"mean": -0.148, "standard_error": 0.067, "cells": 127, "mean_from_the_stack_with_no_layer": 0.116}, "r2SCAN": {"vacuum_step_hafnia_less_silica_eV": -0.692, "slab_gap_eV": 2.798, "highest_filled_state_shares": {"O": 0.96, "Si": 0.0, "Hf": 0.04, "Ta": 0.0, "Mg": 0.0}, "lowest_empty_state_shares": {"O": 0.32, "Si": 0.02, "Hf": 0.01, "Ta": 0.65, "Mg": 0.0}, "threshold_shift_V": -0.77, "largest_force_left_eV_per_angstrom": 0.099, "dopants": {"Mg": {"effective_coordination_number": 3.88, "oxygen_bond_angstrom": 1.957, "share_of_its_oxygens_on_Si": 0.67, "share_of_its_oxygens_on_Hf": 0.33}, "Ta": {"effective_coordination_number": 4.75, "oxygen_bond_angstrom": 1.922, "share_of_its_oxygens_on_Si": 0.29, "share_of_its_oxygens_on_Hf": 0.5}}, "Si_O_Si_bridges": 43, "oxygens_on_one_Si": 10, "O_O_bonds": 0}, "structure_from_the_learned_potentials": {"cell_angstrom": [10.5, 10.5, 29.0], "elements": "O Si O O O O O O O O O O O Si Si Si O O Si Si O O O O Si Si O Si Si O Si O Si O O O O Si O Si Si O O O Si O O O O O Si O O O O O O O Si O Si O Si O O Si Si Si Si O O O Hf O O Hf Hf O O O O O O O O O O O O Hf O O O Hf O Hf O O O O O O Hf O Hf O O Hf Hf Hf O O Hf O O O Hf Hf O O O O Hf O Hf Hf O Hf O Hf O Hf O O Hf Hf O O O Hf O O O Hf O Ta O Mg O O O O Mg O O Ta O O Ta Ta O O Ta O O O Ta O O", "tags": "0110011100010000110011011111000110010011100000101001011000011110001100111112112222211121222111121121222111221121222211221121212211222112221112121111111111111111111111111", "positions_angstrom": [[9.02, 7.674, 5.89], [9.52, 8.263, 15.38], [3.012, 6.667, 10.791], [6.569, 7.898, 8.5], [5.704, 0.952, 7.541], [2.948, 8.586, 12.445], [2.038, 6.744, 16.335], [2.519, 1.862, 9.401], [7.184, 9.766, 5.952], [5.627, 4.313, 5.324], [6.888, 3.154, 7.208], [9.408, 9.88, 12.882], [9.786, 10.264, 5.849], [10.114, 6.482, 6.228], [3.222, 9.884, 6.17], [6.782, 3.162, 5.58], [0.884, 0.41, 15.052], [0.565, 8.103, 14.773], [4.653, 4.762, 6.589], [9.652, 3.538, 5.864], [5.662, 6.155, 10.21], [2.214, 6.42, 13.567], [3.261, 10.345, 7.722], [5.85, 2.804, 9.563], [5.921, 5.834, 11.769], [2.128, 6.111, 9.538], [2.066, 9.856, 10.039], [1.307, 6.587, 14.923], [9.175, 4.836, 8.486], [6.327, 1.685, 5.089], [5.993, 0.391, 6.017], [6.886, 10.232, 9.838], [2.936, 9.958, 11.427], [0.166, 2.249, 5.723], [3.303, 5.57, 6.165], [9.845, 5.144, 12.336], [5.41, 5.811, 7.555], [2.508, 6.942, 6.582], [4.483, 10.058, 10.902], [5.431, 2.956, 11.113], [7.657, 8.943, 9.166], [2.224, 7.022, 8.174], [3.272, 8.268, 6.089], [9.987, 6.098, 7.82], [8.67, 9.215, 6.38], [1.891, 0.118, 5.548], [8.442, 8.347, 10.52], [4.352, 3.371, 7.426], [5.975, 1.546, 11.744], [10.084, 5.055, 5.417], [0.534, 0.724, 6.252], [9.578, 4.153, 9.875], [1.067, 7.062, 5.87], [1.248, 3.586, 11.178], [3.843, 3.198, 11.191], [8.748, 9.251, 8.002], [8.274, 3.358, 5.008], [9.363, 3.619, 7.447], [5.638, 2.512, 8.014], [2.616, 4.574, 9.232], [5.987, 0.024, 11.17], [7.205, 6.688, 12.307], [0.067, 4.733, 11.02], [4.597, 10.316, 5.45], [0.81, 0.624, 7.881], [6.348, 6.304, 8.755], [2.522, 3.261, 10.229], [3.182, 6.959, 12.365], [2.168, 0.381, 8.771], [7.698, 5.417, 8.75], [6.666, 9.548, 12.343], [0.68, 6.058, 10.246], [0.152, 7.822, 18.577], [4.349, 5.637, 16.596], [6.392, 8.873, 17.846], [1.972, 0.732, 23.559], [1.969, 9.973, 19.895], [0.126, 5.462, 15.081], [3.721, 7.13, 23.991], [3.721, 9.937, 23.932], [7.22, 9.939, 23.939], [7.222, 1.881, 23.99], [3.721, 4.688, 23.937], [6.977, 8.318, 20.29], [7.086, 3.786, 20.056], [3.663, 3.288, 20.373], [8.961, 4.734, 21.983], [0.341, 8.776, 20.359], [8.97, 7.456, 22.175], [8.97, 0.734, 23.562], [5.47, 9.982, 21.978], [9.02, 9.307, 18.726], [5.292, 3.452, 18.128], [5.612, 9.717, 19.643], [5.462, 0.569, 18.084], [1.971, 5.982, 23.564], [5.865, 7.861, 15.398], [2.675, 4.19, 18.155], [8.96, 9.983, 21.977], [3.312, 9.85, 15.585], [7.219, 4.69, 23.945], [5.47, 4.734, 21.982], [5.472, 0.733, 23.563], [1.82, 6.877, 18.999], [5.127, 4.529, 19.835], [3.768, 9.115, 20.317], [3.721, 1.878, 23.989], [0.222, 3.319, 22.464], [2.103, 0.479, 16.803], [1.891, 2.729, 19.363], [1.969, 4.73, 21.981], [0.57, 1.008, 20.087], [3.723, 8.568, 22.46], [1.972, 2.204, 22.172], [5.471, 7.455, 22.178], [1.968, 9.979, 21.976], [5.224, 9.573, 16.275], [9.137, 4.303, 19.488], [0.219, 9.938, 23.929], [0.222, 7.13, 23.989], [3.939, 8.493, 17.655], [3.572, 1.823, 16.502], [0.222, 8.567, 22.459], [1.271, 9.474, 17.948], [7.221, 3.324, 22.466], [9.159, 0.341, 19.996], [7.223, 7.132, 23.992], [3.722, 3.319, 22.463], [0.298, 3.641, 20.278], [6.184, 5.912, 15.799], [0.223, 1.879, 23.988], [8.97, 5.984, 23.567], [5.474, 2.206, 22.177], [7.008, 6.031, 17.543], [7.72, 7.629, 18.542], [5.472, 5.983, 23.567], [8.971, 2.207, 22.175], [0.22, 4.688, 23.934], [7.057, 0.631, 20.083], [6.759, 2.052, 18.58], [8.793, 2.159, 19.067], [1.971, 7.453, 22.174], [7.529, 2.368, 16.734], [7.221, 8.573, 22.463], [2.788, 0.967, 18.826], [9.605, 0.663, 14.324], [5.22, 3.65, 15.27], [2.182, 9.788, 14.004], [6.13, 4.213, 11.886], [2.188, 3.939, 15.539], [9.268, 6.408, 19.321], [8.041, 1.67, 13.872], [8.95, 5.412, 13.921], [7.456, 4.618, 14.83], [8.982, 9.826, 15.494], [3.319, 6.8, 17.872], [4.676, 6.373, 12.685], [10.025, 2.575, 15.013], [0.389, 3.674, 16.19], [6.753, 2.447, 15.098], [2.39, 0.484, 12.482], [9.388, 7.596, 16.834], [3.751, 3.635, 16.594], [4.559, 6.276, 19.268], [9.86, 4.353, 17.614], [1.007, 2.228, 17.363], [8.126, 8.416, 12.381], [8.657, 7.555, 14.163], [5.908, 0.787, 15.259]]}, "structure_after_r2SCAN": {"cell_angstrom": [10.5, 10.5, 29.0], "elements": "O Si O O O O O O O O O O O Si Si Si O O Si Si O O O O Si Si O Si Si O Si O Si O O O O Si O Si Si O O O Si O O O O O Si O O O O O O O Si O Si O Si O O Si Si Si Si O O O Hf O O Hf Hf O O O O O O O O O O O O Hf O O O Hf O Hf O O O O O O Hf O Hf O O Hf Hf Hf O O Hf O O O Hf Hf O O O O Hf O Hf Hf O Hf O Hf O Hf O O Hf Hf O O O Hf O O O Hf O Ta O Mg O O O O Mg O O Ta O O Ta Ta O O Ta O O O Ta O O", "tags": "0110011100010000110011011111000110010011100000101001011000011110001100111112112222211121222111121121222111221121222211221121212211222112221112121111111111111111111111111", "positions_angstrom": [[9.02, 7.674, 5.89], [9.628, 8.215, 15.248], [3.098, 6.626, 10.725], [6.569, 7.898, 8.5], [5.704, 0.952, 7.541], [3.04, 8.521, 12.37], [2.151, 6.671, 16.185], [2.544, 1.845, 9.398], [7.184, 9.766, 5.952], [5.627, 4.313, 5.324], [6.888, 3.154, 7.208], [9.524, 9.756, 12.736], [9.786, 10.264, 5.849], [10.114, 6.482, 6.228], [3.222, 9.884, 6.17], [6.782, 3.162, 5.58], [0.979, 0.302, 14.945], [0.665, 8.026, 14.63], [4.653, 4.762, 6.589], [9.652, 3.538, 5.864], [5.667, 6.116, 10.196], [2.261, 6.326, 13.435], [3.261, 10.345, 7.722], [5.856, 2.771, 9.561], [5.98, 5.778, 11.739], [2.175, 6.082, 9.511], [2.09, 9.815, 10.0], [1.384, 6.498, 14.804], [9.175, 4.836, 8.486], [6.327, 1.685, 5.089], [5.993, 0.391, 6.017], [6.921, 10.227, 9.829], [2.972, 9.91, 11.38], [0.166, 2.249, 5.723], [3.303, 5.57, 6.165], [9.898, 5.181, 12.284], [5.41, 5.811, 7.555], [2.508, 6.942, 6.582], [4.518, 10.049, 10.872], [5.446, 2.916, 11.11], [7.667, 8.927, 9.162], [2.224, 7.022, 8.174], [3.272, 8.268, 6.089], [9.987, 6.098, 7.82], [8.67, 9.215, 6.38], [1.891, 0.118, 5.548], [8.456, 8.272, 10.465], [4.352, 3.371, 7.426], [5.99, 1.512, 11.751], [10.084, 5.055, 5.417], [0.534, 0.724, 6.252], [9.604, 4.151, 9.86], [1.067, 7.062, 5.87], [1.269, 3.564, 11.153], [3.862, 3.174, 11.19], [8.748, 9.251, 8.002], [8.274, 3.358, 5.008], [9.363, 3.619, 7.447], [5.638, 2.512, 8.014], [2.649, 4.542, 9.207], [6.026, -0.01, 11.168], [7.259, 6.617, 12.263], [0.111, 4.728, 10.987], [4.597, 10.316, 5.45], [0.81, 0.624, 7.881], [6.348, 6.304, 8.755], [2.551, 3.243, 10.221], [3.262, 6.896, 12.298], [2.168, 0.381, 8.771], [7.698, 5.417, 8.75], [6.717, 9.496, 12.311], [0.735, 6.043, 10.219], [0.287, 7.653, 18.403], [4.45, 5.529, 16.383], [6.542, 8.752, 17.623], [2.083, 0.55, 23.339], [2.09, 9.815, 19.697], [0.219, 5.376, 14.979], [3.832, 6.949, 23.771], [3.832, 9.756, 23.712], [7.331, 9.758, 23.719], [7.334, 1.7, 23.77], [3.833, 4.507, 23.717], [7.066, 8.158, 20.077], [7.194, 3.627, 19.841], [3.788, 3.114, 20.154], [9.073, 4.553, 21.763], [0.478, 8.592, 20.162], [9.081, 7.275, 21.956], [9.082, 0.553, 23.342], [5.581, 9.801, 21.758], [9.148, 9.162, 18.572], [5.418, 3.324, 17.901], [5.724, 9.568, 19.426], [5.58, 0.431, 17.854], [2.083, 5.801, 23.344], [5.979, 7.779, 15.178], [2.8, 4.06, 17.961], [9.072, 9.802, 21.758], [3.427, 9.728, 15.429], [7.33, 4.509, 23.725], [5.582, 4.553, 21.762], [5.584, 0.552, 23.343], [1.974, 6.736, 18.828], [5.244, 4.367, 19.628], [3.883, 8.946, 20.104], [3.832, 1.697, 23.769], [0.333, 3.138, 22.244], [2.227, 0.349, 16.653], [2.007, 2.581, 19.175], [2.08, 4.549, 21.761], [0.682, 0.848, 19.884], [3.834, 8.387, 22.241], [2.083, 2.022, 21.952], [5.583, 7.274, 21.958], [2.08, 9.798, 21.756], [5.355, 9.478, 16.078], [9.247, 4.165, 19.308], [0.33, 9.757, 23.709], [0.333, 6.949, 23.769], [4.087, 8.385, 17.492], [3.683, 1.7, 16.314], [0.333, 8.386, 22.24], [1.392, 9.318, 17.758], [7.333, 3.143, 22.246], [9.266, 0.214, 19.801], [7.334, 6.951, 23.772], [3.833, 3.138, 22.243], [0.406, 3.483, 20.068], [6.261, 5.827, 15.573], [0.334, 1.698, 23.768], [9.081, 5.803, 23.347], [5.585, 2.025, 21.958], [7.124, 5.931, 17.285], [7.841, 7.502, 18.341], [5.584, 5.802, 23.347], [9.083, 2.026, 21.955], [0.331, 4.507, 23.715], [7.165, 0.484, 19.86], [6.886, 1.911, 18.358], [8.903, 2.013, 18.837], [2.082, 7.272, 21.954], [7.617, 2.239, 16.494], [7.332, 8.392, 22.244], [2.918, 0.819, 18.653], [9.738, 0.582, 14.151], [5.291, 3.515, 15.023], [2.226, 9.642, 13.919], [6.182, 4.159, 11.855], [2.305, 3.847, 15.357], [9.38, 6.255, 19.125], [8.18, 1.57, 13.676], [9.042, 5.361, 13.882], [7.524, 4.506, 14.646], [9.088, 9.778, 15.347], [3.469, 6.687, 17.699], [4.733, 6.291, 12.661], [10.152, 2.474, 14.846], [0.529, 3.557, 16.033], [6.84, 2.34, 14.862], [2.36, 0.397, 12.433], [9.502, 7.508, 16.673], [3.877, 3.504, 16.403], [4.728, 6.125, 19.052], [9.99, 4.234, 17.444], [1.136, 2.106, 17.201], [8.177, 8.353, 12.329], [8.738, 7.483, 14.075], [6.014, 0.671, 15.017]]}, "run_times": ["melt and quench of 2 cells with the learned potential PET-MAD, 64 runs (169 atoms): 2,224 to 4,476 s each on 4 vCPUs (AMD EPYC, Intel Xeon).", "r²SCAN relaxation, 128 runs (169 atoms): 119 to 1,225 s each on 16 vCPUs (AMD EPYC, Intel Xeon).", "HSE06 single point, 4 runs (169 atoms): 440 to 830 s each on 16 vCPUs (AMD EPYC, Intel Xeon)."]}